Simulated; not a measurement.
{"formula": "ScAlGe", "space_group": "Cmcm", "property": "electric field gradients and quadrupole couplings", "method": {"name": "r²SCAN", "program": "dft", "known_error": "In our tests on 74 crystals, 83 quadrupole couplings of various elements lay typically 10% from the measured ones, and within 25% four times in five, though small ones can be far off."}, "notes": ["The gradients are for atoms at rest. Vzz is the tensor's principal value of largest size. A coupling is the size of eQVzz/h, for the isotope's tabulated quadrupole moment Q (Stone, IAEA, INDC(NDS)-0833, 2021)."], "caution": "Some of these results are doubtful; see the notes after them.", "structure": {"cell": {"a": 3.92, "b": 9.923, "c": 5.513}, "sites": [["Sc", "4c", 0, 0.3127, 0.25], ["Al", "4a", 0, 0, 0], ["Ge", "4c", 0, 0.6154, 0.25]], "relaxed_in": "r²SCAN", "starting_structure": "a calculated one from the Materials Project"}, "values": {"sites": {"Sc": {"Vzz_1e21_V_per_m2": 0.52, "asymmetry": 0.66, "isotope": "45Sc", "quadrupole_coupling_size_MHz": 2.76, "highest_NQR_line_MHz": 0.565}, "Al": {"Vzz_1e21_V_per_m2": -1.9, "asymmetry": 0.29, "Vzz_axis": "at 88° to its shortest bond (to Ge)", "isotope": "27Al", "quadrupole_coupling_size_MHz": 6.75, "highest_NQR_line_MHz": 1.99}, "Ge": {"Vzz_1e21_V_per_m2": 4.16, "asymmetry": 0.33, "isotope": "73Ge", "quadrupole_coupling_size_MHz": 19.7, "highest_NQR_line_MHz": 3.26}}}, "ground_state": {"method": "r²SCAN", "program": "dft", "energy_above_hull_meV_per_atom": 0, "magnetic_order": "none"}, "notes_on_the_results": {"notes": ["By Löwdin's projections, Al's p orbital along the axis of Vzz holds 0.91 electrons, and the two across it 0.65 each on average. These counts move charge from anions to cations, so they compare only between sites with like neighbours, and to about 0.03 electron. They can explain a change of tens of percent in a gradient, but no smaller one.", "At Sc and Ge, a coarser mesh of k-points may change the gradient by up to a quarter, or by 0.04 × 10²¹ V/m² where it is small."]}, "run_times": {"this_property": ["r²SCAN single point with electric field gradients (6 atoms, 3,600 k-points): 24 s on 16 vCPUs (Intel Xeon).", "r²SCAN single point with electric field gradients (6 atoms, 1,764 k-points): 22 s on 4 vCPUs (Intel Xeon).", "r²SCAN single point (6 atoms, 900 k-points): 13 s on 4 vCPUs (AMD EPYC).", "Together these used 8.7 vCPU-minutes."]}}